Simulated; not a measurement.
{"formula": "LuNi5", "space_group": "P6/mmm", "property": "orbital make-up of the electronic states", "method": {"name": "r²SCAN, with Löwdin's projections of the states", "program": "our DFT code", "known_error": "In our tests on 61 crystals, our DFT code and VASP agreed within 0.05 eV on a centre and 1 point on a share nine times in ten, but another choice of orbitals often changes a share by 10 to 60% of itself, and typically moves a centre by 0.1 eV, or by 0.3 for an early metal's d and 0.7 for a metal's p."}, "notes": ["Our DFT code projects the states on free atoms' orbitals, made orthogonal by Löwdin's method, and our own script averages over energy, so counts and shares are approximate.", "A shell's centre is the mean energy of the middle 80% of its filled states, over all its element's atoms, and its marks are the means around their 10% and 90% points. Its count includes its share of the bonds, so a formally empty shell has one too.", "Energies are from the Fermi level, and states are counted down to −12 eV, or −17 for Lu 5d. A shell may have gaps between its marks, so its centre is a mean and needn't be a level. Weight in a distant band can pull a mark far out, and the centre too.", "Densities of states are of both spins, and are converged to about 5%, except beside narrow peaks and in dips. Those at the Fermi level are averaged over about 0.1 eV, so beside a steep edge they take in its tail.", "The rest of the states lies in shells that aren't named, such as most elements' outer s, or in no orbital, as between the atoms. Most metals' empty p shells aren't projected on, so their neighbours' counts and shares take in part of that weight.", "The d shell of Lu is wide enough to take in part of the neighbours' states, so its weight in the filled states and at the Fermi level can be too high.", "r²SCAN puts Lu's filled 4f levels too high, so their centre is too shallow.", "These states are calculated without spin–orbit coupling, which would split Lu 4f.", "The remaining notes are on the crystal's structure and ground state.", "r²SCAN can give a metal moments that are too large, or that the real one lacks, and can choose the wrong order."], "structure": {"cell": {"a": 4.784, "c": 3.908}, "sites": [["Lu", "1a", 0, 0, 0], ["Ni", "2c", "1/3", "2/3", 0], ["Ni", "3g", 0.5, 0, 0.5]], "relaxed_in": "r²SCAN", "starting_structure": "a measured one from the Crystallography Open Database"}, "values": {"filled_shells": {"Lu 5d": {"electrons_per_atom": 2.3, "centre_eV": -2.97, "lower_mark_eV": -5.4, "upper_mark_eV": -0.9}, "Lu 4f": {"electrons_per_atom": 14.0, "centre_eV": -4.51, "lower_mark_eV": -4.6, "upper_mark_eV": -4.4}, "Ni 3d": {"electrons_per_atom": 8.8, "centre_eV": -2.03, "lower_mark_eV": -3.8, "upper_mark_eV": -0.6}}, "states_at_the_fermi_level_per_eV_per_atom": 0.72, "mean_states_per_eV_per_atom_in_ranges_from_the_fermi_level": {"−1.5 to 0 eV": 2.0, "−0.3 to 0 eV": 0.82, "0 to 0.3 eV": 0.71, "0 to 1.5 eV": 0.56}, "shares_at_the_fermi_level_percent": {"Ni 3d": 81, "Lu 5d": 5, "the rest": 13}, "states_at_the_fermi_level_per_eV_per_atom_of_its_element": {"Lu 5d": 0.23, "Lu 4f": 0.003, "Ni 3d": 0.7}}, "ground_state": {"method": "r²SCAN", "program": "our DFT code", "energy_above_hull_meV_per_atom": 0, "magnetic_order": "ferromagnetic"}, "notes_on_the_results": {"notes": ["Within 1.5 eV of the Fermi level the density of states, per eV and atom and averaged over about 0.1 eV, is highest (2.78) at −0.95 eV. Within 1.5 eV of the Fermi level it is lowest (0.38) at +1.15 eV."]}, "run_times": {"this_property": ["Our DFT code, r²SCAN single point with density of states (6 atoms, 9×9×9 k-mesh, 4,352-point k-mesh for the density of states, spin-polarised): 19 s on 16 vCPUs (AMD EPYC)."]}}